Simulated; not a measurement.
{"formula": "In2VO5", "space_group": "Pna2_1", "property": "Raman spectrum", "method": {"name": "harmonic modes at Γ, from force constants by displacements in r²SCAN+U", "program": "The DFT code, with our own scripts for the modes and their symmetries", "known_error": "In our tests on 11 magnets with a gap, ten of them with a U, half of 62 measured Raman lines were met within 1.2%, and nine in ten within 3.8%."}, "notes": ["Only a few kinds of bond are examined in naming a mode's motion, so it may also stretch others.", "Scattering by magnons is left out.", "The remaining notes are on the crystal's structure and ground state.", "r²SCAN+U can choose the wrong magnetic order, or give one to a crystal that really has none.", "A U can give moments to a compound with one d electron that really has none, as it does the metal SrVO₃, and VO₂, whose ions really pair.", "With a U, an order of the d orbitals can distort a crystal far more than it really does."], "caution": "The crystal's structure or ground state is in some doubt; see the notes after the results.", "values": {"lines_allowed_by_symmetry": 93, "strongest_line_cm-1": null, "strongest_line_percent_of_area": null, "strongest_line_efficiency_1e-9_per_cm_per_sr": null, "total_efficiency_1e-9_per_cm_per_sr": null, "lines": [{"frequency_cm-1": 72, "symmetry": "A1", "kinetic_energy_and_motion": "In 75%, O 19%"}, {"frequency_cm-1": 73, "symmetry": "A2", "kinetic_energy_and_motion": "In 73%, O 17%"}, {"frequency_cm-1": 79, "symmetry": "B2", "kinetic_energy_and_motion": "In 65%, V 18%, O 17%"}, {"frequency_cm-1": 79, "symmetry": "B1", "kinetic_energy_and_motion": "In 83%, O 15%"}, {"frequency_cm-1": 92, "symmetry": "A2", "kinetic_energy_and_motion": "In 89%"}, {"frequency_cm-1": 97, "symmetry": "A1", "kinetic_energy_and_motion": "In 92%"}, {"frequency_cm-1": 100, "symmetry": "B2", "kinetic_energy_and_motion": "In 90%"}, {"frequency_cm-1": 105, "symmetry": "A2", "kinetic_energy_and_motion": "In 83%"}, {"frequency_cm-1": 109, "symmetry": "B1", "kinetic_energy_and_motion": "In 93%"}, {"frequency_cm-1": 121, "symmetry": "A1", "kinetic_energy_and_motion": "In 92%"}, {"frequency_cm-1": 127, "symmetry": "B1", "kinetic_energy_and_motion": "In 84%"}, {"frequency_cm-1": 128, "symmetry": "B2", "kinetic_energy_and_motion": "In 83%"}, {"frequency_cm-1": 129, "symmetry": "B2", "kinetic_energy_and_motion": "In 86%"}, {"frequency_cm-1": 130, "symmetry": "A2", "kinetic_energy_and_motion": "In 76%"}, {"frequency_cm-1": 135, "symmetry": "B1", "kinetic_energy_and_motion": "In 93%"}, {"frequency_cm-1": 137, "symmetry": "A1", "kinetic_energy_and_motion": "In 73%, O 21%"}, {"frequency_cm-1": 144, "symmetry": "B1", "kinetic_energy_and_motion": "In 70%, O 20%"}, {"frequency_cm-1": 147, "symmetry": "A2", "kinetic_energy_and_motion": "In 53%, V 28%, O 19%"}, {"frequency_cm-1": 152, "symmetry": "A2", "kinetic_energy_and_motion": "V 53%, In 28%, O 19%"}, {"frequency_cm-1": 165, "symmetry": "A1", "kinetic_energy_and_motion": "V 57%, In 26%, O 17%"}, {"frequency_cm-1": 175, "symmetry": "A1", "kinetic_energy_and_motion": "In 58%, V 30%"}, {"frequency_cm-1": 180, "symmetry": "B2", "kinetic_energy_and_motion": "O 60%, In 26%"}, {"frequency_cm-1": 186, "symmetry": "A2", "kinetic_energy_and_motion": "In 47%, O 46%"}, {"frequency_cm-1": 190, "symmetry": "B2", "kinetic_energy_and_motion": "O 54%, In 40%"}, {"frequency_cm-1": 196, "symmetry": "B1", "kinetic_energy_and_motion": "O 57%, In 26%, V 17%"}, {"frequency_cm-1": 199, "symmetry": "B1", "kinetic_energy_and_motion": "O 43%, V 41%, In 16%"}, {"frequency_cm-1": 214, "symmetry": "A1", "kinetic_energy_and_motion": "O 51%, In 48%"}, {"frequency_cm-1": 218, "symmetry": "B2", "kinetic_energy_and_motion": "V 76%, O 23%"}, {"frequency_cm-1": 227, "symmetry": "B1", "kinetic_energy_and_motion": "V 74%, O 18%"}, {"frequency_cm-1": 234, "symmetry": "B2", "kinetic_energy_and_motion": "In 56%, O 39%"}, {"frequency_cm-1": 235, "symmetry": "A2", "kinetic_energy_and_motion": "O 68%, In 29%"}, {"frequency_cm-1": 243, "symmetry": "B1", "kinetic_energy_and_motion": "O 87%"}, {"frequency_cm-1": 247, "symmetry": "A1", "kinetic_energy_and_motion": "O 74%, V 20%"}, {"frequency_cm-1": 252, "symmetry": "A1", "kinetic_energy_and_motion": "O 55%, V 33%"}, {"frequency_cm-1": 255, "symmetry": "B2", "kinetic_energy_and_motion": "O 60%, In 38%"}, {"frequency_cm-1": 257, "symmetry": "A2", "kinetic_energy_and_motion": "In 44%, O 29%, V 27%"}, {"frequency_cm-1": 267, "symmetry": "A2", "kinetic_energy_and_motion": "O 60%, V 29%"}, {"frequency_cm-1": 298, "symmetry": "A1", "kinetic_energy_and_motion": "O 85%"}, {"frequency_cm-1": 308, "symmetry": "A1", "kinetic_energy_and_motion": "V 46%, O 35%, In 19%"}, {"frequency_cm-1": 315, "symmetry": "A2", "kinetic_energy_and_motion": "V 40%, O 34%, In 26%"}, {"frequency_cm-1": 317, "symmetry": "B1", "kinetic_energy_and_motion": "O 83%"}, {"frequency_cm-1": 319, "symmetry": "B2", "kinetic_energy_and_motion": "V 56%, O 40%; stretches V–O"}, {"frequency_cm-1": 321, "symmetry": "A2", "kinetic_energy_and_motion": "O 87%"}, {"frequency_cm-1": 336, "symmetry": "B1", "kinetic_energy_and_motion": "O 64%, V 31%"}, {"frequency_cm-1": 339, "symmetry": "B2", "kinetic_energy_and_motion": "O 74%, V 19%"}, {"frequency_cm-1": 342, "symmetry": "B1", "kinetic_energy_and_motion": "O 86%"}, {"frequency_cm-1": 342, "symmetry": "B1", "kinetic_energy_and_motion": "O 64%, V 29%"}, {"frequency_cm-1": 344, "symmetry": "B2", "kinetic_energy_and_motion": "O 87%"}, {"frequency_cm-1": 345, "symmetry": "A1", "kinetic_energy_and_motion": "O 93%"}, {"frequency_cm-1": 355, "symmetry": "B2", "kinetic_energy_and_motion": "O 68%, V 27%"}, {"frequency_cm-1": 357, "symmetry": "A2", "kinetic_energy_and_motion": "O 91%"}, {"frequency_cm-1": 360, "symmetry": "A1", "kinetic_energy_and_motion": "O 89%"}, {"frequency_cm-1": 363, "symmetry": "A2", "kinetic_energy_and_motion": "O 86%"}, {"frequency_cm-1": 372, "symmetry": "B2", "kinetic_energy_and_motion": "O 90%"}, {"frequency_cm-1": 375, "symmetry": "A1", "kinetic_energy_and_motion": "O 97%"}, {"frequency_cm-1": 384, "symmetry": "B1", "kinetic_energy_and_motion": "O 94%"}, {"frequency_cm-1": 394, "symmetry": "B1", "kinetic_energy_and_motion": "O 95%"}, {"frequency_cm-1": 394, "symmetry": "B2", "kinetic_energy_and_motion": "O 94%"}, {"frequency_cm-1": 394, "symmetry": "A2", "kinetic_energy_and_motion": "O 96%"}, {"frequency_cm-1": 401, "symmetry": "A2", "kinetic_energy_and_motion": "O 97%"}, {"frequency_cm-1": 404, "symmetry": "A1", "kinetic_energy_and_motion": "O 96%"}, {"frequency_cm-1": 409, "symmetry": "A2", "kinetic_energy_and_motion": "O 97%"}, {"frequency_cm-1": 417, "symmetry": "B2", "kinetic_energy_and_motion": "O 93%"}, {"frequency_cm-1": 424, "symmetry": "A1", "kinetic_energy_and_motion": "O 92%"}, {"frequency_cm-1": 425, "symmetry": "B2", "kinetic_energy_and_motion": "O 91%"}, {"frequency_cm-1": 434, "symmetry": "B1", "kinetic_energy_and_motion": "O 92%"}, {"frequency_cm-1": 439, "symmetry": "B1", "kinetic_energy_and_motion": "O 90%"}, {"frequency_cm-1": 448, "symmetry": "A1", "kinetic_energy_and_motion": "O 85%"}, {"frequency_cm-1": 456, "symmetry": "B2", "kinetic_energy_and_motion": "O 95%"}, {"frequency_cm-1": 457, "symmetry": "A1", "kinetic_energy_and_motion": "O 96%"}, {"frequency_cm-1": 461, "symmetry": "A2", "kinetic_energy_and_motion": "O 88%"}, {"frequency_cm-1": 467, "symmetry": "B1", "kinetic_energy_and_motion": "O 92%"}, {"frequency_cm-1": 481, "symmetry": "B1", "kinetic_energy_and_motion": "O 96%"}, {"frequency_cm-1": 482, "symmetry": "A1", "kinetic_energy_and_motion": "O 89%"}, {"frequency_cm-1": 486, "symmetry": "A2", "kinetic_energy_and_motion": "O 84%"}, {"frequency_cm-1": 490, "symmetry": "B2", "kinetic_energy_and_motion": "O 96%"}, {"frequency_cm-1": 517, "symmetry": "A2", "kinetic_energy_and_motion": "O 97%"}, {"frequency_cm-1": 555, "symmetry": "B2", "kinetic_energy_and_motion": "O 92%"}, {"frequency_cm-1": 555, "symmetry": "A1", "kinetic_energy_and_motion": "O 94%; stretches V–O"}, {"frequency_cm-1": 563, "symmetry": "B1", "kinetic_energy_and_motion": "O 90%"}, {"frequency_cm-1": 570, "symmetry": "A2", "kinetic_energy_and_motion": "O 90%; stretches V–O"}, {"frequency_cm-1": 588, "symmetry": "B1", "kinetic_energy_and_motion": "O 96%"}, {"frequency_cm-1": 591, "symmetry": "B2", "kinetic_energy_and_motion": "O 97%; stretches V–O"}, {"frequency_cm-1": 605, "symmetry": "A1", "kinetic_energy_and_motion": "O 97%"}, {"frequency_cm-1": 618, "symmetry": "A2", "kinetic_energy_and_motion": "O 99%; stretches V–O"}, {"frequency_cm-1": 663, "symmetry": "A2", "kinetic_energy_and_motion": "O 82%, V 18%; stretches V–O"}, {"frequency_cm-1": 664, "symmetry": "A1", "kinetic_energy_and_motion": "O 82%, V 18%; stretches V–O"}, {"frequency_cm-1": 717, "symmetry": "B2", "kinetic_energy_and_motion": "O 91%; stretches V–O"}, {"frequency_cm-1": 759, "symmetry": "B1", "kinetic_energy_and_motion": "O 84%; stretches V–O"}, {"frequency_cm-1": 767, "symmetry": "B1", "kinetic_energy_and_motion": "O 92%; stretches V–O"}, {"frequency_cm-1": 767, "symmetry": "B2", "kinetic_energy_and_motion": "O 92%; stretches V–O"}, {"frequency_cm-1": 771, "symmetry": "A1", "kinetic_energy_and_motion": "O 83%, V 16%; stretches V–O"}, {"frequency_cm-1": 795, "symmetry": "A2", "kinetic_energy_and_motion": "O 82%, V 16%; stretches V–O"}], "optical_modes_by_where_symmetry_allows_them": {"Raman": "24A2", "Raman and infrared": "23A1 + 23B1 + 23B2"}}, "structure": {"cell": {"a": 7.264, "b": 14.917, "c": 3.458}, "sites": [["In", "4a", 0.1, 0.0836, 0], ["In", "4a", 0.1711, 0.7398, 0.0025], ["V", "4a", 0.1078, 0.423, 0.9766], ["O", "4a", 0.0621, 0.1758, 0.5017], ["O", "4a", 0.0686, 0.4531, 0.4974], ["O", "4a", 0.1269, 0.6499, 0.4986], ["O", "4a", 0.1554, 0.9944, 0.4991], ["O", "4a", 0.2395, 0.3224, 0.0089]], "relaxed_in": "r²SCAN+U (U = 1 eV on V)", "starting_structure": "a measured one from the Crystallography Open Database"}, "ground_state": {"method": "r²SCAN+U", "program": "dft", "energy_above_hull_meV_per_atom": 0, "magnetic_order": "ferromagnetic", "kind_of_order_is_decided_in_this_method": false}, "notes_on_the_results": {"notes": ["The lines' areas aren't calculated. The DFT code gives a magnet's only in a GGA, and in PBEsol without a U this one has no gap, or almost none.", "A separate calculation of its harmonic spectrum, by frozen waves, found no imaginary mode at its own wavevectors.", "The remaining notes are on the crystal's structure and ground state.", "The crystal's relaxation began in space group Pnma with 32 atoms in the primitive cell, and didn't keep that symmetry.", "The magnetic order is undecided, since the lowest states are too close to rank with confidence.", "The gap depends on the order: in r²SCAN+U and on the same k-points, another state, with opposed spins and no net moment, has a gap that is 0.10 eV wider."]}, "run_times": {"this_property": ["r²SCAN+U finite-difference Γ-point phonons with their ground state (32 atoms, 72 k-points, spin-polarised): 27 min on 16 vCPUs (AMD EPYC).", "PBEsol single point (32 atoms, 30 k-points, spin-polarised): 31 s on 4 vCPUs (AMD EPYC).", "Together these used 7.1 vCPU-hours."]}}